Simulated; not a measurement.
{"formula": "ScAlWO6", "space_group": "P-31c", "property": "lattice thermal conductivity", "of": {"temperature_K": 600}, "method": {"name": "the phonons' Boltzmann equation with three-phonon, four-phonon and isotope scattering, and wave-like tunnelling between branches, on forces from r²SCAN", "program": "The DFT code, phono3py 4.13 and FourPhonon 1.3, with our own scripts for the force constants", "known_error": "In our test of r²SCAN near 300 K on 7 crystals with such strongly damped phonons, it was typically a factor of 1.4 from the measured value, and mostly too low."}, "notes": ["The crystal is taken as perfectly ordered, and any mixing of its elements on one kind of site, as in a solid solution, would usually lower the conductivity, and greatly if their masses differ widely.", "The conductivity is a mean over directions, for the perfect lattice as it is at 0 K, whether or not that survives to this temperature.", "The force constants were fitted to the forces in 78 randomly displaced supercells, with Born charges found by perturbation theory with r²SCAN.", "The strongest bonds set the cubic forces' share, which says little of a loosely held atom.", "The carriers' medians are weighted by the heat that each mode carries, and that of the free path needn't be the product of the other two. These medians follow whichever modes still carry the heat, so more scattering can raise them.", "Branches are counted from the lowest at each wavevector.", "The phonons' mesh has 405 wavevectors, and a listed mode's share of the heat is that of all its equivalent wavevectors together. The modes nearest Γ also stand for the longer waves that the mesh misses, so their shares, and those of the lowest frequencies, depend on the mesh.", "Tunnelling between branches is in the conductivity, and is left out of the shares of the heat and of the medians.", "Wavevectors q are in the reciprocal axes of the conventional cell.", "The values leave out spin–orbit coupling.", "The remaining notes are on the crystal's structure and ground state.", "In a wide-gap oxide of Ti, V, Nb, Ta, Mo or W, the gap in r²SCAN is typically 0 to 15% below the measured edge of absorption, by our tests."], "caution": "Some of these results are doubtful; see the notes after them.", "structure": {"cell": {"a": 4.943, "c": 9.129}, "sites": [["Sc", "2b", 0, 0, 0], ["Al", "2c", "1/3", "2/3", 0.25], ["W", "2d", "2/3", "1/3", 0.25], ["O", "12i", 0.0024, 0.3542, 0.1363]], "relaxed_in": "r²SCAN", "starting_structure": "a calculated one from the Alexandria database"}, "values": {"conductivity_W_per_m_K": 3.3, "conductivity_by_axis_W_per_m_K": {"a": 3.4, "b": 3.4, "c": 3.0}, "isotopically_pure_conductivity_W_per_m_K": 3.3, "conductivity_in_100_nm_grains_W_per_m_K": 2.7, "conductivity_by_axis_within_one_100_nm_grain_W_per_m_K": {"a": 2.9, "b": 2.9, "c": 2.5}, "frequency_below_which_heat_is_carried_in_100_nm_grains_cm-1": {"50%": 81, "90%": 264}, "percent_of_heat_by_the_lowest_three_branches_in_100_nm_grains": 59, "lattice_thermal_diffusivity_mm2_per_s": 0.93, "isochoric_heat_capacity_MJ_per_m3_K": 3.51, "heat_carriers": {"median_free_path_nm": 16, "median_speed_km_per_s": 3.2, "median_lifetime_ps": 3.6, "percent_of_heat_capacity_that_carries_half_the_heat": 0.49}, "frequency_below_which_heat_is_carried_cm-1": {"50%": 72, "90%": 233}, "percent_of_heat_by_frequency_cm-1": {"0 to 50": 28, "50 to 100": 38, "100 to 150": 15, "150 to 200": 5, "200 to 250": 3, "250 to 300": 3, "300 to 350": 1, "over 350": 5}, "percent_of_heat_by_branch": {"1": 22, "2": 20, "3": 24, "4": 5, "5": 8, "6": 4, "7 to 54": 17}, "modes_that_carry_the_most_heat": [{"branch": 3, "at": "q = (1/9, 0, 0)", "equivalent_wavevectors": 6, "frequency_cm-1": 67, "speed_km_per_s": 7.4, "lifetime_ps": 7.1, "percent_of_heat": 9.0}, {"branch": 1, "at": "q = (1/9, 0, 1/5)", "equivalent_wavevectors": 12, "frequency_cm-1": 41, "speed_km_per_s": 3.3, "lifetime_ps": 20, "percent_of_heat": 8.3}, {"branch": 3, "at": "q = (1/9, 0, 1/5)", "equivalent_wavevectors": 12, "frequency_cm-1": 79, "speed_km_per_s": 6.5, "lifetime_ps": 3.6, "percent_of_heat": 5.8}, {"branch": 2, "at": "q = (1/9, 0, 1/5)", "equivalent_wavevectors": 12, "frequency_cm-1": 44, "speed_km_per_s": 3.8, "lifetime_ps": 9.3, "percent_of_heat": 5.3}, {"branch": 3, "at": "q = (0, 0, 1/5)", "equivalent_wavevectors": 2, "frequency_cm-1": 45, "speed_km_per_s": 5.9, "lifetime_ps": 21, "percent_of_heat": 5.2}, {"branch": 2, "at": "q = (1/9, 0, 0)", "equivalent_wavevectors": 6, "frequency_cm-1": 37, "speed_km_per_s": 4.1, "lifetime_ps": 10, "percent_of_heat": 4.2}, {"branch": 1, "at": "q = (1/9, 0, 0)", "equivalent_wavevectors": 6, "frequency_cm-1": 32, "speed_km_per_s": 3.5, "lifetime_ps": 12, "percent_of_heat": 3.4}, {"branch": 1, "at": "q = (1/9, 0, 2/5)", "equivalent_wavevectors": 12, "frequency_cm-1": 57, "speed_km_per_s": 2.9, "lifetime_ps": 8.2, "percent_of_heat": 2.1}], "heat_capacity_weighted_anharmonic_linewidth_percent_of_frequency": 5.0, "cubic_forces_at_classical_thermal_displacements_percent_of_harmonic": 19, "four_phonon_percent_of_heat_carrying_phonons_scattering": 7, "tunnelling_percent_of_conductivity": 22}, "ground_state": {"method": "r²SCAN", "program": "dft", "energy_above_hull_meV_per_atom": 44, "magnetic_order": "none"}, "notes_on_the_results": {"notes": ["The conductivity would be 6% higher without four-phonon scattering, and unchanged in the relaxation-time approximation.", "Our own correction for the longest sound waves, which phono3py's mesh samples poorly, gives 13% of the conductivity.", "The grains' walls are taken to scatter every phonon. The conductivity in grains includes 0.73 W/(m K) of tunnelling, which was calculated again with the walls' scattering added to the modes' widths. The values by axis within one grain include tunnelling.", "Tunnelling isn't calculated again for the mean values without four-phonon scattering and with one isotope of each element, but is held at 0.73 W/(m K).", "By the fitted force constants, the lowest optical mode at Γ is 110 cm⁻¹, moving the atoms mostly perpendicular to c, with 67% of its kinetic energy on W and 25% on O; and the lowest mode of the waves that double the cell, at M, is 55 cm⁻¹, with 69% of its kinetic energy on W and 25% on Sc. A mode can be low because its atoms are heavy, so these shares needn't show which atom is held most loosely.", "At 600 K its phonons are strongly damped. Heat then also shifts their frequencies, which is left out, and can change the value by a third or more.", "A separate calculation of its harmonic spectrum, by frozen waves, found no imaginary mode at its own wavevectors."]}, "run_times": {"this_property": ["Drawing of randomly displaced supercells: 2 s on 4 vCPUs (Intel Xeon).", "r²SCAN single point, 66 runs: from 7 s (72 atoms, 6 k-points) to 19 s (90 atoms, 2×2×2 k-mesh) on 16 vCPUs, summing to 13 min.", "r²SCAN single point, 16 runs (54 atoms): from 16 s (6 k-points) to 26 s (2×2×2 k-mesh) on 4 vCPUs (AMD EPYC), summing to 5.9 min.", "r²SCAN DFPT permittivity and Born charges with their ground state (18 atoms, 75 k-points, further k-points of its own for the field's response): 12 s on 16 vCPUs (AMD EPYC).", "phono3py and FourPhonon, phonon Boltzmann transport with three-phonon scattering and randomly sampled four-phonon processes, after a fit of force constants to given forces (18 atoms, 405 three-phonon q-points): 3.9 min on 16 vCPUs (AMD EPYC).", "Together these used 4.9 vCPU-hours."]}}